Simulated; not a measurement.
{"formula": "Ti3VRh12", "space_group": "P4/mmm", "property": "orbital make-up of the electronic states", "method": {"name": "r²SCAN, with Löwdin's projections of the states", "program": "our DFT code", "known_error": "In our tests on 61 crystals, our DFT code and VASP agreed within 0.05 eV on a centre and 1 point on a share nine times in ten, but another choice of orbitals often changes a share by 10 to 60% of itself, and typically moves a centre by 0.1 eV, or by 0.3 for an early metal's d and 0.7 for a metal's p."}, "notes": ["Our DFT code projects the states on free atoms' orbitals, made orthogonal by Löwdin's method, and our own script averages over energy, so counts and shares are approximate.", "A shell's centre is the mean energy of the middle 80% of its filled states, over all its element's atoms, and its marks are the means around their 10% and 90% points. Its count includes its share of the bonds, so a formally empty shell has one too.", "Energies are from the Fermi level, and states are counted down to −12 eV, or −17 for Ti 3d and V 3d. A shell may have gaps between its marks, so its centre is a mean and needn't be a level. Weight in a distant band can pull a mark far out, and the centre too.", "Densities of states are of both spins, and are converged to about 5%, except beside narrow peaks and in dips. Those at the Fermi level are averaged over about 0.1 eV, so beside a steep edge they take in its tail.", "The rest of the states lies in shells that aren't named, such as most elements' outer s, or in no orbital, as between the atoms. Most metals' empty p shells aren't projected on, so their neighbours' counts and shares take in part of that weight."], "values": {"filled_shells": {"Ti 3d": {"electrons_per_atom": 2.7, "centre_eV": -2.39, "lower_mark_eV": -4.9, "upper_mark_eV": -0.4}, "V 3d": {"electrons_per_atom": 3.7, "centre_eV": -2.28, "lower_mark_eV": -5.0, "upper_mark_eV": -0.3}, "Rh 4d": {"electrons_per_atom": 8.2, "centre_eV": -2.92, "lower_mark_eV": -5.0, "upper_mark_eV": -0.8}}, "states_at_the_fermi_level_per_eV_per_atom": 0.68, "mean_states_per_eV_per_atom_in_ranges_from_the_fermi_level": {"−1.5 to 0 eV": 1.23, "−0.3 to 0 eV": 0.96, "0 to 0.3 eV": 0.58, "0 to 1.5 eV": 0.78}, "shares_at_the_fermi_level_percent": {"Rh 4d": 64, "Ti 3d": 15, "V 3d": 6, "the rest": 15}, "states_at_the_fermi_level_per_eV_per_atom_of_its_element": {"Ti 3d": 0.53, "V 3d": 0.69, "Rh 4d": 0.58}}, "structure": {"cell": {"a": 3.808, "c": 15.24}, "sites": [["Ti", "1a", 0, 0, 0], ["Ti", "2g", 0, 0, 0.2497], ["V", "1b", 0, 0, 0.5], ["Rh", "1c", 0.5, 0.5, 0], ["Rh", "1d", 0.5, 0.5, 0.5], ["Rh", "2h", 0.5, 0.5, 0.2519], ["Rh", "4i", 0, 0.5, 0.126], ["Rh", "4i", 0, 0.5, 0.3789]], "relaxed_in": "r²SCAN", "starting_structure": "a calculated one from the Alexandria database"}, "ground_state": {"method": "r²SCAN", "program": "our DFT code", "energy_above_hull_meV_per_atom": 0, "magnetic_order": "none"}, "notes_on_the_results": {"notes": ["Within 1.5 eV of the Fermi level the density of states, per eV and atom and averaged over about 0.1 eV, is highest (1.82) at −1.20 eV. Within 1.5 eV of the Fermi level it is lowest (0.53) at +0.35 eV."]}, "run_times": {"this_property": ["Our DFT code, r²SCAN single point with density of states (16 atoms, 243 k-points, 1,445-point k-mesh for the density of states): 51 s on 16 vCPUs (Intel Xeon)."]}}